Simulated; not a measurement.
{"title": "Diffusion of Re through ZrB₂, by Zr vacancies", "series": ["Guests in ZrB₂, on the Zr site", "Re in conducting borides, oxides and phosphides, on a metal's site"], "method": "Plane-wave PAW DFT in our DFT code, in a neutral periodic cell of the ideal crystal, of fixed size, at 0 K, with no zero-point energy or spin–orbit coupling. The learned potential PET-OMat-S 1.0 proposed starting structures, and gives none of the values. r²SCAN relaxed them with quicker settings: a 2×2×2 k-mesh, a smearing of 0.2 eV, coarser grids, larger cores for a host's late metals, and plane waves that fade out around 390 eV. r²SCAN's energies are single points at those structures, on a 5×5×5 mesh (interpolated from a coarser one) with that cutoff at 450 eV and a search for lower electronic and magnetic states, and are extrapolated from a smearing of 0.1 eV to none. PBEsol, RPBE and optB86b-vdW gave single points on the coarse mesh, with spin only where r²SCAN has moments and with those structures stretched to each one's own lattice, and take r²SCAN's correction for the mesh.", "search": "The potential found 8 forms and tried 48 paths between them. r²SCAN then made 9 relaxations, screened the saddles that could matter by single points, and made 3 climbing-image elastic bands, from bent starts. No saddle's vibrations were calculated. The search allows one vacancy, within 5.8 Å of the guest, and at most one host atom on a wrong site, so it leaves out clusters of vacancies. This is diffusion through the perfect lattice, while in a real film grain boundaries are often much faster.", "definitions": "The migration barrier is the highest saddle of the lowest path found on which the guest can travel without end, over the defect's lowest form. The pair has to travel as a whole, so the vacancy must also get round the guest, or leave it and come back. A binding energy is positive where the two attract. The activation energies are the highest saddle over the lone guest on its site, with and without the cost of making the vacancy, and hold at low temperature while few guests are paired. But where a vacancy costs less than the binding energy, most guests on these sites are paired in equilibrium, so the one with equilibrium vacancies counts from the pair, and equals the migration barrier. Clusters aren't allowed for. A guest that prefers another sort of site has to pay that difference too. A removed host atom goes to a reservoir at either of two limits. Each is where the host meets that pure element (hexagonal close-packed Zr; α-rhombohedral B) or, if that comes first, where the other element's vacancies cost nothing. Each method has its own limits, which are named as in r²SCAN. These are outer bounds, which ignore antisites, the host's other compounds and any that the guest would form. A relaxation volume is by how much the defect would swell the crystal at a fixed shape (which the bulk modulus also assumes), and directions are on the conventional cell's three axes.", "known_errors": "Against measurements, the main method's activation energies with equilibrium vacancies, taken at a pure element's chemical potential or midway between the two and not at these records' narrower limits, were 51% off on average (2.25 eV, and at worst 101% too high, for Mo in MoSi₂) for 10 cases in TiC, ZrC, NbC, NiAl, MoSi₂, TiSi₂, CoSi₂ and TiN, and 9 were too high. That misses our mark for the values. The other functionals erred alike. The cell's size and the search's limits explain a part. The rest, which wasn't tested, is probably that real samples are off stoichiometry, and diffuse by clusters of defects or along boundaries. So diffusion in a real film may be many decades faster. The barrier wasn't checked apart from the other terms. In tests, a final mesh 1.6 times as dense moved 9 barriers by 0.01 eV on average (0.4% of their size, and 0.03 eV at most), and 21 vacancies' formation energies by 0.03 eV on average (1.4% of their size, and 0.13 eV at most). Cells of twice the size moved 14 barriers by 0.09 eV on average (3.0% of their size, and 0.39 eV at most), and 12 vacancies' formation energies by 0.07 eV on average (2.3% of their size, and 0.29 eV at most). VASP in our DFT code's place moved 7 barriers by 0.01 eV on average (0.3% of their size, and 0.02 eV at most), and 4 vacancies' formation energies by 0.01 eV on average (0.3% of their size, and 0.02 eV at most). The search can miss a lower path or form. Of 53 routes that a test searched again, twice as hard and with other potentials, 4 ended with a saddle or a resting form over 0.1 eV lower, and 2 with one that much higher, by up to 23% of the barrier. Binding energies are less sure in proportion. The denser mesh moved 7 of them by 0.03 eV on average (9% of their size, and 0.06 eV at most), and the larger cells moved 10 by 0.04 eV (10%, and 0.14 eV at most).", "doubts": ["Some of these results are doubtful; see the notes after them."], "host": {"name": "ZrB₂", "structure": "AlB₂ type", "space_group": "P6/mmm (191)", "r²SCAN lattice constants, Å": [3.168, 3.168, 3.551], "r²SCAN bulk modulus, GPa": 243, "supercell": "192 sites, at least 12.67 Å from their images", "formation energy, eV per atom": {"r²SCAN": -1.07, "PBEsol": -1.08, "RPBE": -1.0, "optB86b-vdW": -1.05}, "r²SCAN mean Bader charges, e": {"Zr": 1.65, "B": -0.83}, "r²SCAN chemical potentials, in eV from the pure elements'": {"Zr-rich": {"Zr": 0.0, "B": -1.6}, "B-rich": {"Zr": -3.2, "B": 0.0}}}, "values": {"migration barrier, eV": {"r²SCAN": 5.7, "PBEsol": 6.23, "RPBE": 5.66, "optB86b-vdW": 5.91}, "vacancy's formation energy, eV": {"against pure Zr": {"r²SCAN": 5.22, "PBEsol": 5.71, "RPBE": 5.01, "optB86b-vdW": 5.39}, "Zr-rich": {"r²SCAN": 5.22, "PBEsol": 5.71, "RPBE": 5.01, "optB86b-vdW": 5.39}, "B-rich": {"r²SCAN": 2.02, "PBEsol": 2.47, "RPBE": 2.02, "optB86b-vdW": 2.24}}, "activation energy with equilibrium vacancies, eV": {"Zr-rich": {"r²SCAN": 10.1, "PBEsol": 11.1, "RPBE": 9.87, "optB86b-vdW": 10.49}, "B-rich": {"r²SCAN": 6.9, "PBEsol": 7.86, "RPBE": 6.88, "optB86b-vdW": 7.33}}, "binding energy of the lowest pair, eV": {"r²SCAN": 0.82, "PBEsol": 0.84, "RPBE": 0.8, "optB86b-vdW": 0.81}, "activation energy at a fixed concentration of vacancies, eV": {"r²SCAN": 4.88, "PBEsol": 5.39, "RPBE": 4.86, "optB86b-vdW": 5.1}, "r²SCAN binding energy of a pair 5.49 Å apart, partly with the quicker settings, eV": 0.21, "the path's highest hop that moves the guest": {"in which": "the guest moves 3.07 Å", "its top over the lowest pair, eV": {"r²SCAN": 5.7, "PBEsol": 6.23, "RPBE": 5.66, "optB86b-vdW": 5.91}}, "directions": "That barrier is for travel within the (0 0 1) plane or any equivalent. A vacancy that goes further than 5.8 Å from the guest wasn't tried, and might open more directions at that barrier.", "migration barrier in all three dimensions (an upper bound), eV": {"r²SCAN": 8.39, "PBEsol": 8.61, "RPBE": 8.02, "optB86b-vdW": 8.4}, "agreement": "r²SCAN, PBEsol, RPBE and optB86b-vdW put the migration barrier from 5.66 to 6.23 eV, a spread of 10% of r²SCAN's value."}, "rates": {"about": "Each is log₁₀ of a rate in s⁻¹, as ν exp(−E/kT) with that functional's energy. ν is 3.9 THz, the frequency in a sine-shaped well of the limiting hop's r²SCAN height, length and mass. That leaves out the entropy and the number of equivalent hops, which can add two or more decades, and an error of 0.1 eV is 0.75 decades at 400 °C.", "one pair's passages over the highest saddle": {"100 °C": {"r²SCAN": -64.3, "PBEsol": -71.5, "RPBE": -63.9, "optB86b-vdW": -67.2}, "400 °C": {"r²SCAN": -30.1, "PBEsol": -34.0, "RPBE": -29.8, "optB86b-vdW": -31.7}, "800 °C": {"r²SCAN": -14.2, "PBEsol": -16.7, "RPBE": -14.0, "optB86b-vdW": -15.2}}}, "the lowest form, in r²SCAN": {"form": "The guest is on a site of Zr, 0.0 Å from its centre. Empty site: Zr (3.6 Å from the guest).", "guest's nearest atoms' distances, Å": {"B": [2.51, 2.51, 2.51, 2.51, 2.51, 2.51, 2.52, 2.52, 2.52, 2.52, 2.52, 2.52], "Zr": [3.15, 3.15, 3.15, 3.15, 3.15, 3.15]}, "guest's Bader charge, e": 0.48, "guest's Bader volume, Å³": 15.5, "guest's moment, μB": 0.0, "relaxation volume, Å³": -11.1, "atoms around the guest (x y z from it, Å)": "B -1.53 0.88 -1.78; B 0.00 1.77 -1.78; B -1.53 -0.88 -1.78; B 0.00 -1.77 -1.78; B 1.53 0.88 -1.78; B 1.53 -0.88 -1.78; B 0.00 1.80 1.76; B 1.56 0.90 1.76; B -1.56 -0.90 1.76; B 0.00 -1.80 1.76; B -1.56 0.90 1.76; B 1.56 -0.90 1.76; Zr -1.57 2.73 0.00; Zr -3.15 0.00 0.00; Zr 1.57 -2.73 0.00; Zr 3.15 0.00 0.00; Zr 1.57 2.73 0.00; Zr -1.57 -2.73 0.00"}, "the highest saddle, in r²SCAN": {"on a hop in which": "the guest moves 3.07 Å", "guest's nearest atoms' distances, Å": {"B": [2.15, 2.15, 2.15, 2.15], "Zr": [2.74, 2.74]}, "guest's Bader charge, e": 0.38, "guest's Bader volume, Å³": 18.3, "guest's moment, μB": 1.62, "relaxation volume, Å³": 0.4, "atoms around the guest (x y z from it, Å)": "B 0.81 0.47 -1.93; B 0.81 0.47 1.93; B -0.82 -0.47 -1.93; B -0.82 -0.47 1.93; Zr 2.37 1.37 0.00; Zr -2.38 -1.37 0.00; B 2.34 -0.48 -1.79; B 2.34 -0.48 1.79; B 0.76 2.27 -1.79; B 0.76 2.27 1.79; B -2.35 0.47 -1.79; B -2.35 0.47 1.79; B -0.77 -2.27 -1.79; B -0.77 -2.27 1.79"}, "path": {"about": "Energies here are r²SCAN's with the quicker settings, over form A, which is the lowest with the final ones. These hops can be repeated without end, and each round advances the guest by 1.58 Å along [1 1 0] on average.", "forms": {"A": {"energy, eV": 0.0, "form": "The guest is on a site of Zr, 0.0 Å from its centre. Empty site: Zr (3.6 Å from the guest)."}, "B": {"energy, eV": 0.05, "form": "The guest is on a site of Zr, 0.05 Å from its centre. Empty site: Zr (3.1 Å from the guest)."}}, "hops": [{"from": "B", "to": "B", "in which": "an atom of Zr moves 3.07 Å", "top, eV": 5.47}, {"from": "B", "to": "B", "in which": "the guest moves 3.07 Å", "top, eV": 5.51}]}, "notes_on_the_results": {"doubts": ["In r²SCAN the guest and a vacancy on the Zr sites still attract by 0.21 eV when 5.49 Å apart. If that comes from the cell's size, that site's solution, binding and activation energies are off by up to as much."]}, "run_times": ["r²SCAN relaxation of the perfect supercell, in our DFT code (192 atoms): 78 s on 16 vCPUs (AMD EPYC).", "r²SCAN single points at the full cutoff, on the fine mesh with a search for lower electronic states, and on the coarse mesh, in our DFT code, 2 runs (191 to 192 atoms): 702 to 731 s each on 16 vCPUs (AMD EPYC).", "single points in PBEsol, RPBE, optB86b-vdW, in our DFT code, 2 runs (191 to 192 atoms): 159 to 160 s each on 8 vCPUs (AMD EPYC).", "relaxations of a reference crystal or molecule in each functional, in our DFT code, 8 runs (2 to 36 atoms): 7 to 37 s each on 8 vCPUs (AMD EPYC).", "a search for forms and paths with the learned potential PET-OMat-S 1.0, which only proposes structures (191 atoms): 1,069 s on 8 vCPUs (Intel Xeon).", "a stretch of the search for the lowest path, which is many r²SCAN relaxations and elastic bands, in our DFT code (191 atoms): 235 s on one H100.", "r²SCAN single points at the full cutoff, on the fine mesh with a search for lower electronic states, and on the coarse mesh, in our DFT code, 6 runs (191 to 192 atoms): 27 to 38 s each on one H100.", "single points in PBEsol, RPBE, optB86b-vdW, in our DFT code, 2 runs (191 to 192 atoms): 10 to 53 s each on one H100.", "a search for single sites' forms with the learned potential PET-OMat-S 1.0, which only proposes structures, 2 runs (191 to 192 atoms): 117 to 496 s each on 4 vCPUs (Intel Xeon).", "r²SCAN relaxations of one site, in our DFT code, 2 runs (191 to 192 atoms): 77 to 274 s each on 8 vCPUs (AMD EPYC, AMD EPYC 9755)."]}